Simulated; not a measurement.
{"formula": "TaVPt2", "space_group": "Cmmm", "property": "relaxed structure and formation energy", "method": {"name": "r²SCAN", "program": "dft", "known_error": "On magnetic metals in our tests, it missed measured formation enthalpies by 0.08 eV per atom and volumes by 2% on average. Its competing phases and elements may have used any of our builds. Put on one zero, their energies agreed within 0.13 meV per atom in nine of ten, but about one magnetic run in fifty ended in another state."}, "notes": ["A learned potential took the relaxation's first steps, and DFT finished it. No distortion of lower symmetry was looked for, except any that an order of spins or orbitals brings, so the crystal may be unstable against one.", "The values with spin–orbit coupling rest on a further run, with no atom moved and the spins started along c. All the others leave it out.", "The hull is built from a list of measured and predicted phases of these elements, in the same method. Most of those were relaxed by a learned potential and then loosely by DFT, which in a few left the potential's cell as it was.", "In our tests the cohesive energies of 22 transition metals missed by 0.4 eV per atom on average, and a compound carries its elements' errors in proportion.", "The states at the Fermi level are averaged over about 0.1 eV.", "The formation energy is relative to bcc Ta, bcc V and fcc Pt.", "Our list of phases has no other structure of this formula, so none was compared."], "caution": "Some of these results are doubtful; see the notes after them.", "values": {"formation_energy_eV_per_atom": -0.659, "energy_above_hull_meV_per_atom": 28, "cohesive_energy_eV_per_atom": 6.66, "band_gap_eV": 0.0, "states_at_fermi_level_per_eV_per_atom": 0.52, "unenhanced_sommerfeld_coefficient_mJ_per_K2_per_mol_of_atoms": 1.23, "density_g_per_cm3": 16.82, "volume_Å3_per_atom": 15.35, "magnetic_order": "antiferromagnetic", "kind_of_order_is_decided_in_this_method": true, "net_moment_μB_per_formula_unit": 0.0, "formation_energy_with_spin_orbit_eV_per_atom": -0.657, "band_gap_with_spin_orbit_eV": 0.0, "states_at_fermi_level_with_spin_orbit_per_eV_per_atom": 0.51, "dimensions_of_bonding": 3, "is_polar": false, "nearest_neighbours_Å": {"Pt–Pt": 2.76, "Ta–Ta": 2.76, "V–V": 2.76}, "neighbours": {"Ta": "2 Ta at 2.76 Å, 2 V at 2.78 Å and 8 Pt at 2.80 Å [cuboctahedron]", "V": "2 V at 2.76 Å, 2 Ta at 2.78 Å and 8 Pt at 2.80 Å [cuboctahedron]", "Pt": "4 Pt (2 at 2.76 and 2 at 2.78 Å), 4 Ta at 2.80 Å and 4 V at 2.80 Å [cuboctahedron]"}, "lowest_mixture_of_other_formulas": [{"formula": "TaPt2", "space_group": "Cmcm", "share_of_atoms": 0.5, "formation_energy_eV_per_atom": -0.817, "structure_is_from": "the Materials Project"}, {"formula": "V3Pt", "space_group": "Pm-3n", "share_of_atoms": 0.333, "formation_energy_eV_per_atom": -0.492, "structure_is_from": "the Materials Project"}, {"formula": "TaPt", "space_group": "P4/mmm", "share_of_atoms": 0.167, "formation_energy_eV_per_atom": -0.69, "structure_is_by_analogy": true}], "energy_above_that_mixture_meV_per_atom": 28}, "structure": {"cell": {"a": 5.56, "b": 8.01, "c": 2.757}, "sites": [["Ta", "2a", 0, 0, 0], ["V", "2b", 0.5, 0, 0], ["Pt", "4f", 0.25, 0.25, 0.5]], "relaxed_in": "r²SCAN", "before_relaxation": {"source": "a calculated one from the Alexandria database", "space_group": "Cmmm", "cell": {"a": 5.527, "b": 8.076, "c": 2.768}, "sites": [["Ta", "2a", 0, 0, 0], ["V", "2b", 0.5, 0, 0], ["Pt", "4f", 0.25, 0.25, 0.5]]}}, "notes_on_the_results": {"notes": ["Only some starts reach its moments, and DFT often gives such a metal moments that the real one lacks, so this one's may not be real."]}, "run_times": {"relaxation_and_ground_state": ["The learned potential PET-OMat, first guess at the structure, which DFT may not use (4 atoms): 9 s on 4 vCPUs (Intel Xeon).", "r²SCAN single point, 14 runs: from 5 s (4 atoms, 144 k-points, spin-polarised) to 40 s (8 atoms, 270 k-points, spin-polarised, light settings) on 4 vCPUs, summing to 3.9 min.", "r²SCAN single point, 3 runs (spin-polarised): from 15 s (16 atoms, 180 k-points, light settings) to 38 s (8 atoms, 750 k-points) on 16 vCPUs (Intel Xeon), summing to 75 s.", "r²SCAN relaxation, 9 runs (spin-polarised): from 10 s (4 atoms, 600 k-points, 5 steps) to 41 s (4 atoms, 3,456 k-points, 7 steps) on 16 vCPUs, summing to 4.1 min.", "r²SCAN single point (8 atoms, 320 k-points, spin-polarised, light settings): 2.2 min on 16 vCPUs (Intel Xeon).", "r²SCAN single point with band energies (8 atoms, 750 k-points, bands at 476 k-points, spin-polarised): 54 s on 16 vCPUs (Intel Xeon).", "r²SCAN single point with density of states (8 atoms, 162 k-points, 1,296-point k-mesh for the density of states, spin-polarised): 23 s on 16 vCPUs (Intel Xeon).", "r²SCAN+SOC single point with density of states (8 atoms, 162 k-points, 1,296-point k-mesh for the density of states): 37 s on 16 vCPUs (AMD EPYC).", "Together these used 2.8 vCPU-hours."]}}